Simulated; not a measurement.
{"formula": "AgMgPt2O6", "space_group": "Cmmm", "property": "altermagnetism and spin splitting", "method": {"name": "r²SCAN", "program": "dft", "known_error": "Its classing of a given order agreed with a second analysis for all 137 antiferromagnets in our tests, so it is as sure as the calculated order and structure."}, "notes": ["The values leave out spin–orbit coupling.", "The remaining notes are on the crystal's structure and ground state.", "r²SCAN can choose the wrong magnetic order, or give one to a crystal that really has none."], "caution": "The crystal's structure or ground state is in some doubt; see the notes after the results.", "values": {"is_altermagnet": false, "largest_spin_moment_within_a_sphere_μB": 0.38}, "structure": {"cell": {"a": 7.218, "b": 10.057, "c": 3.171}, "sites": [["Ag", "2a", 0, 0, 0], ["Mg", "2b", 0.5, 0, 0], ["Pt", "4f", 0.25, 0.25, 0.5], ["O", "4j", 0, 0.3477, 0.5], ["O", "8p", 0.2221, 0.1292, 0]], "relaxed_in": "r²SCAN", "starting_structure": "a calculated one, made by putting other elements into a structure from the Materials Project or the Crystallography Open Database and relaxing it with the learned potential PET-OMat"}, "ground_state": {"method": "r²SCAN", "program": "dft", "energy_above_hull_meV_per_atom": 40, "magnetic_order": "antiferromagnetic"}, "notes_on_the_results": {"notes": ["In the calculated order, spins are opposed in all of the Ag–Ag pairs at 3.17 Å. The real crystal's pattern can be another.", "It isn't an altermagnet, since a translation takes one spin's atoms to the other's, which makes the two spins' bands the same at every k-point. None of the orders that were searched is one.", "The remaining notes are on the crystal's structure and ground state.", "Without a U, the gap in r²SCAN of a compound with moments on an open d shell can be several times too narrow."]}}